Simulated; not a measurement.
{"material": "amorphous Ga₂₉As₂₁Ge₁₁Se₃₉", "family": "infrared chalcogenide glasses", "design": {"base": "Se", "second": "As", "second_percent": 21, "third": "Ge", "third_percent": 11, "fourth": "Ga", "fourth_percent": 29}, "nominal_atomic_percent": {"As": 21.0, "Ga": 29.0, "Ge": 11.0, "Se": 39.0}, "method": "One cell of this glass, which learned potentials quenched from the melt and DFT then relaxed. One cell's values scatter about the glass's. The melts were cooled under a load, which was chosen to bring six trial glasses near their measured densities. So fast a quench leaves more disorder than a real glass has, and the composition may really crystallise or unmix. VASP then calculated the cells in r²SCAN+rVV10 at one k-point, without spin. A cell counts as relaxed if no force is over 0.15 eV/Å. A learned potential proposes how the ions follow a strain or a field, and directions in which it slides are pinned. That can leave one cell's modulus a fifth too high. The moduli are Voigt's averages, an upper bound. Neighbours are counted within 0.4 Å of the sum of their covalent radii but not across four-membered rings, and their means are over the atoms. The mean bond length averages each kind of bond's median. The formation energy is from the elements' crystals and molecules, whose runs had their own cutoff and k-meshes, with no correction. The electrons' responses are plain r²SCAN's. The spectrum is of independent electrons on a finer mesh, with the empty bands raised by HSE06's shift. Tauc's line is fitted where α is 100,000 to 400,000 per cm. The index is at 1550 nm, from that spectrum alone. The index leaves out the defects' absorption, below the Tauc gap or under 0.25 eV in r²SCAN. A nearly gapless cell's index can be a fifth from the others'.", "check_against_measurements": {"summary": "Against measurements on chalcogenide films and glasses, this method's mean error, and its root-mean-square error in a change, were: density 3% low and 4% (32 cases, and 1 with no value); Young's modulus 14% low and 20% (32 cases); index 7% high and 11% (18 cases); dielectric constant κ 4% high and 24% (8 cases, and 2 with no value); Tauc gap 22% low and 29% (27 cases). Over amorphous materials of all sorts, they were 1% high and 2% for 50 bond lengths, and 1% high and 13% for 53 coordination numbers. Between like materials the Tauc gap did no better than predicting no change. There were too few cases to judge dielectric constant κ. No formation energy or thermal conductivity was compared.", "properties": {"density": {"bar": "met", "least_change_taken_as_resolved": "10%"}, "Young's modulus": {"bar": "missed, with an error in a change of 20%, against a bar of 13% and 44% for predicting no change", "least_change_taken_as_resolved": "22%"}, "refractive index": {"bar": "missed, with an error in a change of 11%, against a bar of 3.5% and 22% for predicting no change", "least_change_taken_as_resolved": "13%"}, "mean bond length": {"bar": "missed, with an error in a change of 2.7% among films, against a bar of 2% and 22% for predicting no change", "least_change_taken_as_resolved": "4%"}, "mean coordination number": {"bar": "missed, with an error in a change of 13% (15% among films), against a bar of 10% and 69% for predicting no change", "least_change_taken_as_resolved": "17%"}}, "failed": {"Tauc gap, between like materials": "an error in a change of 29%, against a bar of 9% and 24% for predicting no change"}}, "doubts": ["Its gap in r²SCAN is under 0.25 eV on the spectrum's finer mesh, and defect levels often inflate such a cell's ε∞, which here is 9.4."], "atoms_in_the_cell": {"As": 21, "Ga": 29, "Ge": 11, "Se": 39}, "density_g_per_cm3": 4.87, "youngs_modulus_gpa": 40.512, "mean_coordination": 3.3, "mean_bond_length_angstrom": 2.465, "formation_energy_ev_per_atom": -0.342, "static_dielectric_constant": 14.631, "refractive_index": 3.047, "tauc_gap_ev": 1.455, "bulk_modulus_gpa": 29.587, "shear_modulus_gpa": 15.927, "electronic_dielectric_constant": 9.389, "hse06_gap_between_levels_at_gamma_ev": 0.694, "failures": [], "structure_from_the_learned_potential": {"cubic_cell_side_angstrom": 13.672, "positions_angstrom": {"As": [[12.994, 11.244, 4.804], [5.511, 11.319, 5.902], [4.311, 2.489, 2.36], [11.665, 13.276, 5.025], [6.054, 12.955, 2.148], [9.348, 11.859, 7.568], [6.994, 1.245, 1.047], [1.678, 0.421, 3.998], [5.819, 5.763, 4.079], [3.894, 12.597, 0.963], [4.947, 4.167, 9.145], [2.77, 12.037, 3.139], [9.444, 12.237, 5.117], [4.768, 2.9, 5.956], [3.934, 4.185, 4.047], [7.937, 0.711, 5.15], [10.523, 9.802, 4.041], [8.873, 9.472, 7.293], [6.96, 4.55, 0.419], [6.832, 6.969, 0.31], [3.124, 3.716, 7.58]], "Ga": [[6.927, 1.058, 10.529], [4.589, 3.962, 0.492], [8.949, 0.432, 13.525], [8.172, 1.967, 3.094], [6.847, 12.293, 7.748], [1.886, 7.92, 13.609], [9.863, 3.947, 11.737], [7.743, 11.195, 1.838], [0.774, 8.293, 5.35], [0.34, 9.641, 10.102], [1.698, 6.346, 10.228], [9.945, 5.734, 5.507], [6.263, 5.99, 8.163], [11.313, 0.021, 2.676], [3.737, 0.814, 5.215], [5.341, 6.928, 12.018], [11.971, 7.332, 12.346], [4.635, 10.249, 0.522], [2.256, 1.546, 8.317], [0.086, 13.394, 9.376], [7.135, 9.6, 5.555], [6.925, 8.936, 8.773], [11.688, 1.992, 9.028], [0.913, 1.152, 0.135], [1.58, 5.58, 3.415], [1.187, 11.615, 6.454], [13.356, 5.738, 7.0], [6.735, 11.966, 11.687], [8.943, 3.406, 8.613]], "Ge": [[7.426, 4.35, 2.848], [5.189, 7.088, 2.108], [3.803, 5.323, 10.956], [5.845, 13.327, 4.588], [0.468, 2.13, 11.565], [0.311, 9.14, 1.418], [11.118, 4.192, 1.557], [10.455, 8.172, 5.867], [1.961, 1.961, 2.177], [11.884, 10.775, 12.289], [0.488, 11.373, 2.595]], "Se": [[0.344, 3.644, 2.849], [8.01, 4.79, 6.854], [0.497, 6.296, 12.454], [10.584, 2.323, 13.356], [2.088, 0.471, 10.512], [13.545, 7.521, 3.196], [13.101, 12.996, 1.075], [10.602, 2.304, 3.174], [8.188, 9.227, 3.299], [1.843, 6.147, 5.785], [13.557, 1.4, 7.567], [3.712, 8.937, 12.354], [7.0, 10.213, 13.366], [11.706, 8.821, 10.471], [9.764, 1.336, 7.85], [5.883, 10.908, 9.644], [11.824, 4.349, 5.871], [11.749, 8.996, 0.516], [0.693, 10.819, 12.149], [7.209, 7.09, 10.251], [4.568, 9.269, 2.712], [9.405, 5.738, 3.07], [8.805, 13.19, 11.242], [3.007, 13.144, 7.203], [6.224, 0.876, 8.278], [12.615, 8.151, 7.01], [10.047, 6.016, 12.942], [12.165, 0.553, 10.966], [5.265, 0.122, 11.999], [3.391, 3.344, 12.246], [5.547, 7.989, 6.973], [11.025, 4.277, 9.636], [2.039, 8.388, 9.106], [2.503, 9.771, 5.785], [9.869, 12.233, 1.228], [7.651, 3.42, 10.738], [0.47, 4.762, 9.011], [3.072, 6.098, 1.346], [13.302, 11.308, 8.379]]}}, "structure_relaxed_by_dft": {"cubic_cell_side_angstrom": 13.659, "positions_angstrom": {"As": [[12.996, 11.244, 4.812], [5.436, 11.261, 5.918], [4.324, 2.454, 2.385], [11.761, 13.309, 5.007], [5.97, 12.957, 2.068], [9.338, 11.781, 7.594], [6.973, 1.266, 0.987], [1.668, 0.387, 4.041], [5.796, 5.795, 4.081], [3.802, 12.588, 0.905], [4.986, 4.118, 9.184], [2.784, 12.001, 3.144], [9.544, 12.197, 5.154], [4.843, 2.854, 5.955], [3.96, 4.168, 4.067], [7.891, 0.559, 5.104], [10.467, 9.937, 4.039], [8.828, 9.413, 7.311], [6.952, 4.532, 0.416], [6.838, 6.962, 0.343], [3.195, 3.753, 7.56]], "Ga": [[7.008, 1.051, 10.48], [4.577, 3.934, 0.505], [8.953, 0.425, 13.488], [8.105, 1.958, 3.087], [6.837, 12.277, 7.69], [1.883, 7.878, 13.616], [9.909, 3.918, 11.716], [7.663, 11.193, 1.816], [0.721, 8.274, 5.331], [0.319, 9.644, 10.117], [1.717, 6.345, 10.232], [9.949, 5.775, 5.479], [6.261, 5.967, 8.206], [11.293, 0.024, 2.655], [3.732, 0.787, 5.268], [5.333, 6.93, 12.058], [11.948, 7.357, 12.36], [4.577, 10.244, 0.49], [2.307, 1.6, 8.32], [0.091, 13.423, 9.358], [7.081, 9.573, 5.558], [6.835, 8.908, 8.798], [11.712, 2.057, 8.94], [0.913, 1.191, 0.128], [1.665, 5.469, 3.472], [1.234, 11.606, 6.466], [13.356, 5.747, 7.027], [6.752, 11.951, 11.667], [8.982, 3.465, 8.586]], "Ge": [[7.4, 4.366, 2.864], [5.138, 7.09, 2.082], [3.822, 5.326, 10.958], [5.752, 13.225, 4.524], [0.421, 2.225, 11.555], [0.329, 9.09, 1.449], [11.152, 4.161, 1.567], [10.455, 8.213, 5.881], [1.972, 1.92, 2.205], [11.853, 10.818, 12.312], [0.513, 11.318, 2.602]], "Se": [[0.346, 3.568, 2.918], [8.02, 4.82, 6.822], [0.468, 6.285, 12.447], [10.62, 2.299, 13.364], [2.074, 0.537, 10.521], [13.508, 7.444, 3.191], [13.081, 12.957, 1.086], [10.549, 2.275, 3.198], [8.114, 9.234, 3.299], [1.844, 6.167, 5.804], [13.593, 1.421, 7.506], [3.671, 8.906, 12.312], [6.963, 10.185, 13.338], [11.649, 8.851, 10.485], [9.78, 1.398, 7.779], [5.851, 10.929, 9.615], [11.855, 4.414, 5.794], [11.737, 9.007, 0.558], [0.68, 10.867, 12.132], [7.217, 7.1, 10.286], [4.441, 9.262, 2.684], [9.416, 5.742, 3.053], [8.844, 13.122, 11.194], [3.044, 13.105, 7.27], [6.272, 0.9, 8.211], [12.596, 8.163, 7.067], [10.069, 5.969, 12.949], [12.123, 0.622, 10.898], [5.312, 0.147, 11.934], [3.358, 3.327, 12.253], [5.491, 7.955, 6.988], [11.055, 4.333, 9.612], [1.983, 8.383, 9.065], [2.482, 9.76, 5.672], [9.821, 12.219, 1.235], [7.699, 3.412, 10.728], [0.539, 4.712, 8.998], [3.042, 6.051, 1.346], [13.316, 11.314, 8.373]]}}, "run_times": ["melt and quench on a learned NEP in LAMMPS, and an anneal on PET-MAD-S 1.6, 6 runs (100 atoms): 1,406 to 1,569 s each on 4 vCPUs (AMD EPYC).", "r²SCAN+rVV10 relaxation in VASP, 6 runs (100 atoms): 312 to 885 s each on 16 vCPUs (AMD EPYC, Intel Xeon).", "r²SCAN response to a field in VASP, 4 runs (100 atoms): 1,183 to 2,768 s each on 16 vCPUs (AMD EPYC).", "r²SCAN+rVV10 force constants in VASP, 4 runs (100 atoms): 508 to 693 s each on 16 vCPUs (AMD EPYC).", "r²SCAN+rVV10 elastic constants in VASP, 6 runs (100 atoms): 661 to 2,045 s each on 16 vCPUs (AMD EPYC, Intel Xeon).", "HSE06 levels in VASP, 4 runs (100 atoms): 117 to 323 s each on 16 vCPUs (AMD EPYC, Intel Xeon).", "r²SCAN optical spectrum in VASP, 4 runs (100 atoms): 354 to 814 s each on 16 vCPUs (AMD EPYC, Intel Xeon)."]}